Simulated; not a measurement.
{"formula": "Pt6Cu2In", "space_group": "P4_2/mnm", "property": "orbital make-up of the electronic states", "method": {"name": "r²SCAN, with Löwdin's projections of the states", "program": "our DFT code", "known_error": "In our tests on 61 crystals, our DFT code and VASP agreed within 0.05 eV on a centre and 1 point on a share nine times in ten, but another choice of orbitals often changes a share by 10 to 60% of itself, and typically moves a centre by 0.1 eV, or by 0.3 for an early metal's d and 0.7 for a metal's p."}, "notes": ["Our DFT code projects the states on free atoms' orbitals, made orthogonal by Löwdin's method, and our own script averages over energy, so counts and shares are approximate.", "A shell's centre is the mean energy of the middle 80% of its filled states, over all its element's atoms, and its marks are the means around their 10% and 90% points. Its count includes its share of the bonds, so a formally empty shell has one too.", "Energies are from the Fermi level, and states are counted down to −12 eV, or −17 for In 5s and In 5p. A shell may have gaps between its marks, so its centre is a mean and needn't be a level. Weight in a distant band can pull a mark far out, and the centre too.", "Densities of states are of both spins, and are converged to about 5%, except beside narrow peaks and in dips. Those at the Fermi level are averaged over about 0.1 eV, so beside a steep edge they take in its tail.", "The rest of the states lies in shells that aren't named, such as most elements' outer s, or in no orbital, as between the atoms. Most metals' empty p shells aren't projected on, so their neighbours' counts and shares take in part of that weight.", "These states are calculated without spin–orbit coupling, which would split In 5p and Pt 5d."], "values": {"filled_shells": {"Pt 5d": {"electrons_per_atom": 9.0, "centre_eV": -3.27, "lower_mark_eV": -5.8, "upper_mark_eV": -0.8}, "Cu 3d": {"electrons_per_atom": 9.7, "centre_eV": -2.46, "lower_mark_eV": -4.1, "upper_mark_eV": -1.2}, "In 5s": {"electrons_per_atom": 1.1, "centre_eV": -7.17, "lower_mark_eV": -9.3, "upper_mark_eV": -2.6}, "In 5p": {"electrons_per_atom": 2.3, "centre_eV": -4.61, "lower_mark_eV": -7.5, "upper_mark_eV": -1.5}}, "states_at_the_fermi_level_per_eV_per_atom": 0.5, "mean_states_per_eV_per_atom_in_ranges_from_the_fermi_level": {"−1.5 to 0 eV": 1.24, "−0.3 to 0 eV": 0.48, "0 to 0.3 eV": 0.53, "0 to 1.5 eV": 0.37}, "shares_at_the_fermi_level_percent": {"Pt 5d": 75, "Cu 3d": 8, "In 5p": 3, "In 5s": 2, "the rest": 12}, "states_at_the_fermi_level_per_eV_per_atom_of_its_element": {"Pt 5d": 0.56, "Cu 3d": 0.17, "In 5s": 0.095, "In 5p": 0.14}}, "structure": {"cell": {"a": 8.305, "c": 3.904}, "sites": [["Pt", "4f", 0.3353, 0.3353, 0], ["Pt", "8i", 0, 0.3316, 0], ["Cu", "4g", 0.3254, 0.6746, 0], ["In", "2a", 0, 0, 0]], "relaxed_in": "r²SCAN", "starting_structure": "a calculated one from the Alexandria database"}, "ground_state": {"method": "r²SCAN", "program": "our DFT code", "energy_above_hull_meV_per_atom": 37, "magnetic_order": "none"}, "notes_on_the_results": {"notes": ["Within 1.5 eV of the Fermi level the density of states, per eV and atom and averaged over about 0.1 eV, is highest (1.96) at −1.25 eV. Within 1.5 eV of the Fermi level it is lowest (0.24) at +1.10 eV."]}, "run_times": {"this_property": ["Our DFT code, r²SCAN single point with density of states (18 atoms, 225 k-points, 1,088-point k-mesh for the density of states): 93 s on 16 vCPUs (Intel Xeon)."]}}